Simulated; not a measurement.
{"formula": "PuF3", "space_group": "P6_3/mmc", "property": "refractive index and optical absorption", "method": {"name": "r²SCAN by independent particles, moved to HSE06's gap, without excitons, local fields, phonons or spin–orbit coupling", "program": "our DFT code", "known_error": "We have no test on magnets, and in our tests on 54 other crystals with direct gaps over 1.2 eV, it missed the refractive index measured below the gap by 3% on average."}, "notes": ["Spin–orbit coupling, which is left out, splits a partly filled f shell, and may change the gap and this spectrum markedly.", "The onsets share the error of HSE06's gap. We have no test on such magnets, and in our tests on four magnetic dioxides of actinides HSE06 missed the measured gap by 0.3 eV on average.", "Coordinates of k are in the reciprocal axes of the conventional cell.", "The remaining notes are on the crystal's structure and ground state.", "A real form can lie above another if it is made at high pressure or temperature. DFT can also misrank two forms, as r²SCAN puts rutile above anatase, and hcp Co above bcc.", "A partly filled 5f shell has several states in r²SCAN, and a calculation can end in one that is up to 0.1 eV per atom above the lowest, with another gap and another ranking of the magnetic orders.", "r²SCAN puts the filled 5f levels of plutonium too high and the empty ones too low, so the real gap may be much wider than r²SCAN's, as it was by 1.5 to 2 eV in our tests of three dioxides.", "With spin–orbit coupling a gap in r²SCAN is usually too narrow, so it needn't be nearer the real one than the gap without.", "r²SCAN can choose the wrong magnetic order, or give one to a crystal that really has none."], "caution": "The crystal's structure or ground state is in some doubt; see the notes after the results.", "structure": {"cell": {"a": 4.103, "c": 7.166}, "sites": [["Pu", "2c", "1/3", "2/3", 0.25], ["F", "2b", 0, 0, 0.25], ["F", "4f", "1/3", "2/3", 0.579]], "relaxed_in": "r²SCAN", "starting_structure": "a calculated one from the Materials Project"}, "values": {"refractive_index_at_long_wavelengths": 1.69, "electronic_permittivity": 2.84, "refractive_index_at_589_nm": 1.7, "refractive_index_at_589_nm_by_polarisation": {"across c": 1.69, "along c": 1.72}, "birefringence_at_long_wavelengths": 0.022, "birefringence_at_589_nm": 0.023, "abbe_number": 58, "onset_of_direct_absorption_at_1_per_μm_eV": 3.85, "onset_above_band_gap_eV": 0.11, "onset_of_direct_absorption_at_10_per_μm_eV": 7.22, "direct_absorption_at_589_nm_per_μm": 0, "efficiency_of_an_ideal_solar_cell_0.5_μm_thick_by_direct_absorption_percent": 0.2}, "measured": ["Measured on PuF3 (P-3c1): refractive index 1.685 (at 589 nm, along c).", "Measured on PuF3 (P-3c1): refractive index 1.684 (at 589 nm, in the basal plane)."], "ground_state": {"method": "r²SCAN", "program": "our DFT code", "energy_above_hull_meV_per_atom": 15, "magnetic_order": "ferromagnetic", "kind_of_order_is_decided_in_this_method": false}, "repeats": [{"of": "an absorption spectrum", "report": ["Optical spectrum by independent particles, in VASP with r²SCAN, on the structure that r²SCAN relaxed in our DFT code, without excitons, local fields, phonons or spin–orbit coupling. It takes from our DFT code what the highest bands add to ε₁. VASP's own direct gap at our DFT code's k-point is 1.09 eV, against 1.10 in our DFT code. VASP's spectrum is moved to the first run's gaps in HSE06, which weren't repeated here.", "It gives: Kane energy of the transition across the least direct gap, 0.00 eV; photon energy at which absorption reaches 1 per μm, 3.85 eV; height of the onset of absorption above the band gap, 0.11 eV; absorption coefficient at 589 nm, 0.00 per μm; refractive index at 589 nm, 1.71; birefringence at 589 nm, 0.022; electronic permittivity by independent particles, 2.85; Abbe number, 56.8; long-wave birefringence by independent particles, 0.021; limiting solar efficiency of a film 500 nm thick, 0.2%.", "What follows moves so much on a coarser k-mesh that VASP's result doesn't count as converged, and so it is set aside: spread of the onset of absorption between polarisations, 0.04 eV (0.24 eV on the coarser).", "A run of VASP's spectrum on a denser k-mesh didn't finish."]}], "notes_on_the_results": {"notes": ["Every transition is moved up by 2.64 eV, which makes the least direct gap 3.74 eV, as in HSE06. That is also its band gap, to within 0.02 eV.", "The transition across r²SCAN's least direct gap, at a point near k = (0, 0, 0.39), is forbidden or nearly so: its Kane energy 2|p|²/m is under 0.01 eV. No transition at that point up to 3.0 eV higher has a mean Kane energy of 1 eV.", "The polarisations' onsets lie close together: their spread, from where one reaches 1 per μm to where all do, is 0.01 eV.", "Up to 11 eV, the mean ε₂, smoothed, has peaks of 0.45 at 4.1 eV, 0.17 at 5.1 eV and 1.5 at 9.0 eV.", "The shift exceeds the gap that it corrects, so the strength of the absorption near the edge is uncertain. Where that absorption is strong, the index is uncertain too, even at long wavelengths. In a magnet one shift for all transitions is crude, and those within an ion's own shell, which colour many such crystals, are missing. With Pu, spin–orbit coupling could lower the edge by anything from almost nothing to about 1.2 eV, depending on which states form it. If p, d or f levels of Pu form a band edge, spin–orbit coupling mixes them, which can brighten a weak or forbidden transition, though not one that parity forbids. r²SCAN misplaces the f levels of Pu, so the transitions from or to them are unreliable.", "The remaining notes are on the crystal's structure and ground state.", "The crystal lies 15 meV per atom above another structure of this formula, one built by analogy with a form of NdF₃, in space group P-3c1.", "The ground state's moments on plutonium are the spins alone, without the orbital moments that spin–orbit coupling brings. The real moments on plutonium, and their order, may be quite different, or they may vanish.", "The magnetic order is undecided, since the lowest states are too close to rank with confidence."]}, "run_times": {"this_property": ["Our DFT code, HSE06 single point with band energies, 2 runs (8 atoms, 75 k-points, bands at 6 k-points, spin-polarised): 60 to 84 s each on 16 vCPUs (AMD EPYC).", "Our DFT code, PBEsol+U single point, 2 runs (8 atoms, 32 k-points, spin-polarised): 4 to 5 s each on 4 vCPUs (AMD EPYC).", "Our DFT code, PBEsol+U search for the lowest filling of the orbitals (8 atoms, 32 k-points, spin-polarised, light settings): 16 s on 4 vCPUs (AMD EPYC).", "Our DFT code, r²SCAN single point with independent-particle optics, 2 runs (8 atoms, 486 k-points, spin-polarised): 40 s (1 k-point for the optics, 35 empty bands) and 4.3 min (48 empty bands) on 4 vCPUs (AMD EPYC).", "Together these used 60 vCPU-minutes."]}}